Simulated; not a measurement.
{"formula": "BaPuTi2O6", "space_group": "P4/mmm", "property": "optical response and colour of a metal", "method": {"name": "r²SCAN+U (U = 1 eV on Pu and 1.4 eV on Ti)", "program": "dft", "known_error": "In our tests on 21 metals, its reflectance near 633 nm missed the measured one by 4 percentage points in the median, but by 19 to 28 in copper, TiN and AuAl₂, and in an earlier test by 38 in VN."}, "notes": ["The spectrum is that of independent particles, without local fields or spin–orbit coupling. The free electrons' damping isn't calculated, but taken as 0.1 eV. The transitions between bands are smeared by 0.1 eV, and their lifetimes, which would smooth peaks and dips, are left out.", "A reflectance is a flat surface's at normal incidence, and the colour is that of its mirror reflection in daylight. They and ε are means over polarisations. The film is free-standing and has that mean ε, and the sunlight is AM1.5G. The sphere is far smaller than the wavelength, and a value for a range is a mean over photon energy.", "The lowest plasmon is taken as the first energy at which ε₁ rises through zero with an ε₂ under 2, or under 5 if that zero is sharp. The strongest peak of energy loss can lie far higher.", "The remaining notes are on the crystal's structure and ground state.", "r²SCAN+U can choose the wrong magnetic order, or give one to a crystal that really has none."], "caution": "The crystal's structure or ground state is in some doubt; see the notes after the results.", "structure": {"cell": {"a": 3.968, "c": 7.871}, "sites": [["Ba", "1a", 0, 0, 0], ["Pu", "1b", 0, 0, 0.5], ["Ti", "2h", 0.5, 0.5, 0.2548], ["O", "1c", 0.5, 0.5, 0], ["O", "1d", 0.5, 0.5, 0.5], ["O", "4i", 0, 0.5, 0.2699]], "relaxed_in": "r²SCAN+U (U = 1 eV on Pu and 1.4 eV on Ti)", "starting_structure": "a calculated one from the Open Quantum Materials Database"}, "values": {"unscreened_plasma_energy_of_free_electrons_eV": 2.37, "polarisation_of_plasmon_and_onset": "across c", "lowest_plasmon_eV": 1.22, "interband_onset_eV": null, "width_of_clear_window_above_plasmon_eV": 0.29, "reflectance_percent": {"450 nm": 14, "550 nm": 13, "633 nm": 11, "650 nm": 10}, "permittivity_at_633_nm": {"ε1": 3.8, "ε2": 0.47}, "interband_ε2": {"0.5 eV": 6.2, "0.75 eV": 4.5, "1 eV": 1.1, "1.25 eV": 0.28, "1.5 eV": 0.68, "2 eV": 0.43, "3 eV": 0.6, "5 eV": 5.2}, "colour_CIELAB": {"L*": 42, "a*": -3, "b*": -3, "C*": 4}, "sunlight_absorbed_by_an_opaque_piece_percent": 77, "daylight_through_a_10_nm_film_percent": 89, "width_of_hyperbolic_range_eV": null, "absorption_of_a_small_sphere_in_water_um2_per_um3": {"400 to 700 nm": 2.8, "700 to 1350 nm": 14}, "mean_interband_ε2_from_800_to_2500_nm": 2.2}, "ground_state": {"method": "r²SCAN+U", "program": "dft", "energy_above_hull_meV_per_atom": 18, "magnetic_order": "ferromagnetic"}, "notes_on_the_results": {"notes": ["The plasmon is given for light polarised across c, where the crystal conducts best. With the transitions between bands, the lowest plasmon lies at 1.22 eV, where that polarisation's ε₁ rises through zero and ε₂, with the free electrons' part, is 0.72. By axis, the lowest plasmons are: 1.22 eV across c and 1.20 eV along c.", "Up to 8 eV, the mean ε₂ of the transitions between bands has local peaks of 0.81 at 1.6 eV, 0.87 at 2.4 eV and 5.9 at 6.0 eV. For light polarised across c, the ε₂ of the transitions between bands is already over 1 at 0.3 eV, the lowest energy that is looked at, so no onset is given. But it falls under 1 higher up. Counting only energies below 5 eV, it stays there longest from 1.64 eV, and that stretch ends at 4.11 eV. It stays under 1 from the plasmon up to 1.51 eV, which is a clear window of 0.29 eV.", "Between 0.5 and 5 eV, a small sphere of it in water absorbs with its most prominent peak at 0.98 eV, where its cross-section for each volume is 64 μm² per μm³ and ε is −3.2 + 1.1i for the polarisation that absorbs most. The sphere's plasmon needs ε₁ near −3.5 and a small ε₂.", "From 1.19 eV to 1.25 eV, ε₁ is negative for one polarisation and positive for another. But to count as hyperbolic it has to be larger in size than ε₂ in both, and no such range is 0.05 eV wide. Within that stretch it comes nearest at 1.23 eV, where ε is 0.13 + 0.67i across c and 0.27 + 0.50i along c.", "These are the figures of the magnetic order that is given, and can change much with that order. The plasma energy and colour can be far off if the moments are false. Correlation, which makes the electrons of a narrow f band heavier, is left out, so the real plasma energies are probably lower. Its magnetic order, with its orbitals, has less symmetry than the structure, and so adds to any difference between polarisations. Domains, or warmth, would average that part out. r²SCAN+U misplaces the f levels of Pu, so the transitions from or to them are unreliable.", "The order of its spins splits polarisations that the structure makes alike, so its contrast between polarisations and any hyperbolic range may owe something to that order, and aren't given as values.", "The remaining notes are on the crystal's structure and ground state.", "The ground state's moments on plutonium are the spins alone, without the orbital moments that spin–orbit coupling brings. The real moments on plutonium, and their order, may be quite different, or they may vanish.", "An order of the f orbitals strains the crystal by up to 0.5% and shifts atoms by up to 0.02 Å, which is averaged out in the structure that is given.", "The crystal comes out as a metal with its U, which suits insulators: a U favours moments, and an order of charges or orbitals that would open a gap can be missed.", "Spin–orbit coupling takes the ground state's density of states at the Fermi level from 0.34 to 0.25 per eV per atom."]}, "run_times": {"this_property": ["r²SCAN+U single point with independent-particle optics (10 atoms, 896 k-points, 67 empty bands, k·p interpolation between the k-points, spin-polarised): 85 min on 16 vCPUs (Intel Xeon)."]}}